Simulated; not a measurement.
{"formula": "BaCu2SiSe3S", "space_group": "P1", "property": "orbital make-up of the electronic states", "method": {"name": "r²SCAN+rVV10, with Löwdin's projections of the states", "program": "our DFT code", "known_error": "In our tests on 61 crystals, our DFT code and VASP agreed within 0.05 eV on a centre and 1 point on a share nine times in ten, but another choice of orbitals often changes a share by 10 to 60% of itself, and typically moves a centre by 0.1 eV, or by 0.3 for an early metal's d and 0.7 for a metal's p."}, "notes": ["Our DFT code projects the states on free atoms' orbitals, made orthogonal by Löwdin's method, and our own script averages over energy, so counts and shares are approximate.", "A shell's centre is the mean energy of the middle 80% of its filled states, over all its element's atoms, and its marks are the means around their 10% and 90% points. Its count includes its share of the bonds, so a formally empty shell has one too.", "Energies are from the valence-band top, and states are counted down to −12 eV, or −17 for Ba 5p, Si 3p, Se 4p and S 3p. A shell may have gaps between its marks, so its centre is a mean and needn't be a level. Weight in a distant band can pull a mark far out, and the centre too.", "The shares of the highest filled and the lowest empty state are means over any states that are degenerate with them. Those within 0.3 eV can differ, since a flatter band nearby can outweigh that state.", "The empty d shell of Ba is projected on for the shares, and not for the counts.", "The d shell of Ba is wide enough to take in part of the neighbours' states, so its weight in the filled states can be too high.", "These states are calculated without spin–orbit coupling, which would split Ba 5p and Se 4p.", "The remaining notes are on the crystal's structure and ground state.", "r²SCAN+rVV10 puts Cu's and Ag's filled d levels too high, so such a compound's gap is typically 0.6 to 1.1 eV too narrow, and can close."], "caution": "Some of these results are doubtful; see the notes after them.", "values": {"filled_shells": {"Ba 5p": {"electrons_per_atom": 6.0, "centre_eV": -13.33, "lower_mark_eV": -14.2, "upper_mark_eV": -12.9}, "Cu 3d": {"electrons_per_atom": 9.8, "centre_eV": -2.0, "lower_mark_eV": -3.6, "upper_mark_eV": -1.0}, "Si 3p": {"electrons_per_atom": 2.3, "centre_eV": null, "lower_mark_eV": null, "upper_mark_eV": -3.2}, "Se 4p": {"electrons_per_atom": 4.8, "centre_eV": -3.54, "lower_mark_eV": -6.2, "upper_mark_eV": -1.1}, "S 3p": {"electrons_per_atom": 4.9, "centre_eV": -3.71, "lower_mark_eV": -6.2, "upper_mark_eV": -1.3}}, "shares_within_0.3_eV_of_the_valence_band_top_percent": {"Cu 3d": 45, "Se 4p": 39, "S 3p": 6, "Ba 5d": 2, "Si 3p": 2, "the rest": 6}, "shares_within_0.3_eV_of_the_conduction_band_bottom_percent": {"Ba 5d": 32, "Se 4p": 18, "S 3p": 5, "Cu 3d": 3, "Si 3p": 1, "the rest": 40}, "shares_of_the_highest_filled_state_percent": {"Cu 3d": 43, "Se 4p": 42, "S 3p": 7, "Si 3p": 2, "Ba 5d": 2, "the rest": 5}, "shares_of_the_lowest_empty_state_percent": {"Ba 5d": 34, "Se 4p": 17, "S 3p": 5, "Cu 3d": 4, "the rest": 40}}, "structure": {"cell": {"a": 6.351, "b": 6.191, "c": 6.464, "alpha": 78.85, "beta": 61.42, "gamma": 59.36}, "sites": [["Ba", "1a", 0, 0, 0], ["Cu", "1a", 0.4793, 0.2939, 0.5899], ["Cu", "1a", 0.3563, 0.7607, 0.3966], ["Si", "1a", -0.0136, 0.5081, 0.516], ["Se", "1a", 0.3698, 0.4806, 0.1876], ["Se", "1a", 0.5993, 0.852, 0.513], ["Se", "1a", 0.9336, 0.1719, 0.5038], ["S", "1a", 0.0267, 0.5196, 0.8213]], "relaxed_in": "r²SCAN+rVV10", "starting_structure": "a calculated one from the Open Quantum Materials Database"}, "ground_state": {"method": "r²SCAN+rVV10", "program": "our DFT code", "energy_above_hull_meV_per_atom": 51, "magnetic_order": "none"}, "notes_on_the_results": {"notes": ["Part of Si 3p lies far down, among the s bands, which pull its lower mark down to −14.0 eV, and can pull its centre too, which comes out at −7.32 eV, so neither is given as a value.", "The highest energy at which Ba 5p holds most of the states is −12.68 eV, and the next band begins 4.55 eV above that.", "The rest of the states lies in shells that aren't named, such as most elements' outer s, or in no orbital, as between the atoms. At the conduction-band bottom it is so large that the named shells are a poor description. Most metals' empty p shells aren't projected on, so their neighbours' counts and shares take in part of that weight.", "The remaining notes are on the crystal's structure and ground state.", "The crystal's relaxation moved far from the starting structure."]}, "run_times": {"this_property": ["Our DFT code, r²SCAN+rVV10 single point with density of states, 2 runs (8 atoms, 5×5×5 k-mesh, 1,320-point k-mesh for the density of states): 71 to 82 s each on 16 vCPUs (AMD EPYC).", "Of these, the runs added for the analysis of the shells (methods run: r²SCAN+rVV10) used 19 vCPU-minutes.", "Of these, the runs added for the analysis of the band edges (methods run: r²SCAN+rVV10) used 22 vCPU-minutes.", "A calculation may also rest on runs that weren't added for it."]}}